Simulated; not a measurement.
{"formula": "Sr6TeSe3S2", "space_group": "C2/m", "property": "dielectric response", "method": {"name": "r²SCAN perturbation theory for the field, and r²SCAN+rVV10 finite displacements for the vibrations, at 0 K", "program": "dft", "known_error": "In our tests against measurements, in r²SCAN, electronic permittivities of main-group and closed-shell compounds were typically 4% too high (65 crystals), and static ones under 20 were 4% off (85, mostly measured at room temperature)."}, "notes": ["The indices and the reflectance, at normal incidence, hold well below the gap and above the vibrations, and the polarisability is by Clausius and Mossotti's relation. A single permittivity is a mean over directions, and the single index and the reflectance follow from the mean electronic permittivity. The principal indices are listed lowest first, and the birefringence is their spread.", "Tensors have x along a and y in the plane of a and b, and a Born tensor is that of the atom at its site's listed position, with a row for each direction of the field. An element's sites are numbered in the structure's order.", "The listed frequencies are harmonic, at Γ and transverse, with each degenerate set given once. Stability away from Γ wasn't calculated.", "The values leave out spin–orbit coupling.", "The remaining notes are on the crystal's structure and ground state.", "The gap in r²SCAN+rVV10 is typically 20 to 30% too narrow, by our tests.", "With spin–orbit coupling a gap in r²SCAN+rVV10 is usually too narrow, so it needn't be nearer the real one than the gap without."], "values": {"static_permittivity": 10.8, "electronic_permittivity": 4.72, "ionic_permittivity": 6.06, "refractive_index": 2.17, "principal_refractive_indices": [2.169, 2.173, 2.177], "birefringence": 0.008, "reflectance_below_the_gap": 0.137, "electronic_polarisability_Å3_per_formula_unit": 48.3, "static_permittivity_tensor": [[10.7, 0, 0], [0, 10.9, 0], [0, 0, 10.8]], "electronic_permittivity_tensor": [[4.71, 0, -0.01], [0, 4.74, 0], [-0.01, 0, 4.72]], "born_charges_e": [{"site": "Sr1", "mean": 2.38, "tensor": [[2.37, 0, -0.01], [0, 2.37, 0], [-0.02, 0, 2.41]]}, {"site": "Sr2", "mean": 2.34, "tensor": [[2.44, 0, 0.05], [0, 2.3, 0], [0.05, 0, 2.29]]}, {"site": "Sr3", "mean": 2.33, "tensor": [[2.24, 0, -0.02], [0, 2.37, 0], [-0.03, 0, 2.37]]}, {"site": "Te", "mean": -2.14, "tensor": [[-2.07, 0, 0.01], [0, -2.19, 0], [0, 0, -2.17]]}, {"site": "Se1", "mean": -2.35, "tensor": [[-2.21, 0, 0.05], [0, -2.42, 0], [0.07, 0, -2.42]]}, {"site": "Se2", "mean": -2.34, "tensor": [[-2.41, 0, -0.03], [0, -2.31, 0], [-0.03, 0, -2.31]]}, {"site": "S", "mean": -2.47, "tensor": [[-2.51, 0, -0.01], [0, -2.43, 0], [-0.01, 0, -2.47]]}], "infrared_active_frequencies_cm-1": [56, 56, 78, 90, 115, 117, 118, 120, 129, 131, 137, 140, 164, 165, 167, 167, 189, 202], "permittivity_that_each_adds": [0.05, 0.04, 0.05, 0.04, 0.19, 0.66, 0.77, 0.04, 0.29, 0.65, 0.27, 0.1, 0.39, 0.54, 0.71, 0.39, 0.49, 0.37], "other_optical_frequencies_cm-1": [66, 67, 82, 91, 103, 118, 125, 128, 138, 150, 156, 171, 174, 195, 212], "highest_polar_longitudinal_frequency_cm-1": 245}, "structure": {"cell": {"a": 19.232, "b": 4.412, "c": 8.846, "beta": 103.22}, "sites": [["Sr", "4i", 0.1696, 0, 0.5786], ["Sr", "4i", 0.1718, 0, 0.0929], ["Sr", "4i", 0.4969, 0, 0.736], ["Te", "2a", 0, 0, 0], ["Se", "2c", 0, 0, 0.5], ["Se", "4i", 0.3346, 0, 0.1693], ["S", "4i", 0.3317, 0, 0.663]], "relaxed_in": "r²SCAN+rVV10", "starting_structure": "a calculated one from the Alexandria database"}, "ground_state": {"method": "r²SCAN+rVV10", "program": "dft", "energy_above_hull_meV_per_atom": 30, "magnetic_order": "none"}, "notes_on_the_results": {"notes": ["Of the 6.06 that the ions add to the mean permittivity, 0.77 comes from the vibration at 118 cm⁻¹ (kinetic energy 62% Se and 35% Sr), 0.71 from that at 167 cm⁻¹ (85% S and 13% Sr) and 0.66 from that at 117 cm⁻¹ (68% Se and 20% Sr). The lowest vibration that adds 0.1 or more is at 115 cm⁻¹ (79% Sr and 13% Te), and adds 0.19. The polar vibrations' mean frequency, weighted by what each adds and taken over inverse squares, is 139 cm⁻¹. That leaves out those under 78 cm⁻¹, which together add only 0.09.", "The lowest optical vibration's kinetic energy is 52% Sr, 26% Te and 20% Se, and the highest one's 88% S.", "The structure's symmetry forbids piezoelectricity."]}, "run_times": {"this_property": ["r²SCAN+rVV10 finite-difference Γ-point phonons with their ground state (12 atoms, 36 k-points): 2.1 min on 16 vCPUs (Intel Xeon).", "r²SCAN DFPT permittivity and Born charges with their ground state (12 atoms, 36 k-points, further k-points of its own for the field's response): 50 s on 16 vCPUs (AMD EPYC).", "Together these used 46 vCPU-minutes."]}}